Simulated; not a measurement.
{"formula": "CuBC4N4", "space_group": "P-43m", "property": "surface energy and band edges", "of": {"face": "(2 1 1)", "terminations": ["N, with C (out of 3 C) at 1.09 Å and N at 2.20 Å beneath it as cut", "2 N, with 2 C (out of 3 C) at 0.54 Å, CuBCN at 1.29 Å and 2 N at 2.20 Å beneath it as cut"]}, "method": {"name": "r²SCAN on a slab, with HSE06 for the band edges that are marked so", "program": "dft", "known_error": "In our tests on ten faces, ionisation energies were on average 0.4 eV off in HSE06 and 0.8 in r²SCAN, and up to 1.1 and 1.7 too low (MgO), and seven faces' affinities 0.3 and 0.4 eV off on average, and up to 0.9 and 1.2; the surface energy is untested."}, "notes": ["The band edges are the crystal's own, and leave out the face's states in the gap, which either side may hold.", "The cut isn't flat, but goes round some atoms.", "The cut breaks 5.6 Cu–N (1.93 Å) bonds per nm², for the two new faces together.", "The slab's two sides differ, so its energy and stress are their means, and any pair of numbers is in the order of the terminations.", "The slab is bare and stoichiometric. A learned potential (PET-OMat) chose its cut and starting positions, from which r²SCAN relaxed it, with its middle held. A reconstruction may have been missed.", "The remaining notes are on the crystal's structure and ground state.", "The gap in r²SCAN is typically 20 to 30% too narrow, by our tests."], "values": {"mean_surface_energy_J_per_m2": 0.38, "ionisation_energy_eV": [7.56, 7.5], "electron_affinity_eV": [4.11, 4.05], "ionisation_energy_hse06_eV": [8.48, 8.46], "electron_affinity_hse06_eV": [3.65, 3.62], "filled_surface_states_above_valence_top_eV": 0.24, "empty_surface_states_below_conduction_bottom_eV": 0.44, "mean_tensile_surface_stress_averaged_over_directions_N_per_m": -0.2, "outer_atoms_move_out_from_slab_middle_A": [{"N": -0.04}, {"N": -0.22}]}, "structure": {"cell": {"a": 5.385}, "sites": [["Cu", "1a", 0, 0, 0], ["B", "1b", 0.5, 0.5, 0.5], ["C", "4e", 0.3303, 0.3303, 0.3303], ["N", "4e", 0.2067, 0.2067, 0.2067]], "relaxed_in": "r²SCAN", "starting_structure": "a measured one from the Crystallography Open Database", "slab": {"atoms": 80, "thickness_A": 17.6, "surface_cell": {"a": 7.62, "b": 9.33, "gamma": 90.0}}}, "ground_state": {"method": "r²SCAN", "program": "dft", "energy_above_hull_meV_per_atom": 492, "magnetic_order": "none"}, "run_times": {"this_property": ["The learned potential PET-OMat, first guess at the structure, which DFT may not use (10 atoms): 9 s on 4 vCPUs (Intel Xeon).", "The learned potential PET-OMat, screening and relaxations of candidate slabs, 5 runs (at most 128 atoms): from 3.5 min (1 face) to 12 min (8 faces) on 16 vCPUs, summing to 38 min.", "r²SCAN relaxation in a fixed cell, 2 runs (9 k-points, cell with vacuum, 5 steps): 25 s (30 atoms) and 38 s (50 atoms) on 4 vCPUs (AMD EPYC 9R45).", "r²SCAN single point, 9 runs: from 5 s (10 atoms, 72 k-points) to 3.8 min (60 atoms, 64 k-points, cell with vacuum) on 4 vCPUs, summing to 8.3 min.", "r²SCAN single point, 2 runs (9 k-points, cell with vacuum): 39 s (80 atoms) and 62 s (90 atoms) on 16 vCPUs.", "r²SCAN single point with band energies (50 atoms, 12 k-points, bands at 22 k-points, cell with vacuum): 4 s on one H100 GPU.", "r²SCAN single point with band energies (10 atoms, 54 k-points, bands at 1 k-point): 8 s on 4 vCPUs (Intel Xeon Platinum 8259CL).", "HSE06 single point with band energies (10 atoms, 32 k-points, bands at 2 k-points): 15 s on 16 vCPUs (AMD EPYC).", "r²SCAN single point with band energies (10 atoms, 32 k-points, bands at 1 k-point): 5 s on 4 vCPUs (Intel Xeon).", "r²SCAN single point with band energies (80 atoms, 9 k-points, bands at 14 k-points, cell with vacuum): 66 s on 16 vCPUs (AMD EPYC).", "r²SCAN single point, 4 runs: from 10 s (10 atoms, 80 k-points) to 81 s (10 atoms, 1,485 k-points) on 4 vCPUs (Intel Xeon), summing to 3.8 min.", "r²SCAN single point, 4 runs (cell with vacuum): from 16 s (50 atoms, 9 k-points) to 3.7 min (80 atoms, 55 k-points) on 16 vCPUs (AMD EPYC), summing to 5.1 min.", "HSE06 single point, 2 runs (cell with vacuum): 41 s (50 atoms, 4 k-points) and 81 s (30 atoms, 6 k-points) on 16 vCPUs.", "r²SCAN relaxation in a fixed cell, 2 runs (6 k-points, cell with vacuum): 35 s (50 atoms, 5 steps) and 51 s (80 atoms, 6 steps) on 16 vCPUs.", "Together these used 14 vCPU-hours and 4 s of an H100.", "These runs were for 5 cuts of its faces together."]}}